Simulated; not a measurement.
{"formula": "HgBiSb", "space_group": "P2_1/m", "property": "optical response and colour of a metal", "method": {"name": "r²SCAN+rVV10", "program": "dft", "known_error": "In our tests on 21 metals, its reflectance near 633 nm missed the measured one by 4 percentage points in the median, but by 19 to 28 in copper, TiN and AuAl₂, and in an earlier test by 38 in VN."}, "notes": ["The spectrum is that of independent particles, without local fields or spin–orbit coupling. The free electrons' damping isn't calculated, but taken as 0.1 eV. The transitions between bands are smeared by 0.1 eV, and their lifetimes, which would smooth peaks and dips, are left out.", "A reflectance is a flat surface's at normal incidence, and the colour is that of its mirror reflection in daylight. They and ε are means over polarisations. The film is free-standing and has that mean ε, and the sunlight is AM1.5G. The sphere is far smaller than the wavelength, and a value for a range is a mean over photon energy.", "The lowest plasmon is taken as the first energy at which ε₁ rises through zero with an ε₂ under 2, or under 5 if that zero is sharp. The strongest peak of energy loss can lie far higher."], "values": {"unscreened_plasma_energy_of_free_electrons_eV": 2.51, "least_unscreened_plasma_energy_over_polarisations_eV": 2.4, "polarisation_of_plasmon_and_onset": "none, as they are those of the mean ε", "lowest_plasmon_eV": 0.52, "interband_onset_eV": null, "width_of_clear_window_above_plasmon_eV": 0.12, "reflectance_percent": {"450 nm": 58, "550 nm": 57, "633 nm": 51, "650 nm": 50}, "permittivity_at_633_nm": {"ε1": 23, "ε2": 20}, "interband_ε2": {"0.5 eV": 0.57, "0.75 eV": 1.8, "1 eV": 8.7, "1.25 eV": 11, "1.5 eV": 15, "2 eV": 21, "3 eV": 26, "5 eV": 6.4}, "colour_CIELAB": {"L*": 80, "a*": -3, "b*": -2, "C*": 4}, "sunlight_absorbed_by_an_opaque_piece_percent": 51, "daylight_through_a_10_nm_film_percent": 14, "width_of_hyperbolic_range_eV": 0.0, "absorption_of_a_small_sphere_in_water_um2_per_um3": {"400 to 700 nm": 7.5, "700 to 1350 nm": 2.1}, "mean_interband_ε2_from_800_to_2500_nm": 7.4}, "structure": {"cell": {"a": 7.091, "b": 4.199, "c": 7.28, "beta": 110.83}, "sites": [["Hg", "2e", 0.0026, 0.25, 0.2771], ["Bi", "2e", 0.3626, 0.25, 0.0363], ["Sb", "2e", 0.6192, 0.25, 0.4587]], "relaxed_in": "r²SCAN+rVV10", "starting_structure": "a calculated one from the Alexandria database"}, "ground_state": {"method": "r²SCAN+rVV10", "program": "dft", "energy_above_hull_meV_per_atom": 109, "magnetic_order": "none"}, "notes_on_the_results": {"notes": ["The free electrons' plasma energy is 2.51 eV (2.6 along b, 2.5 nearly perpendicular to the ab plane and 2.4 at 3° from a). With the transitions between bands, the lowest plasmon lies at 0.52 eV, where the mean ε₁ rises through zero and ε₂, with the free electrons' part, is 5.0. With such a loss a zero counts only if its width is under a fifth of its energy, and this one's width is 0.10 eV, which depends on the assumed damping.", "Up to 8 eV, the mean ε₂ of the transitions between bands has a local peak of 31 at 2.4 eV. It is already over 1 at 0.3 eV, the lowest energy that is looked at, so no onset is given. But it falls under 1 higher up. Counting only energies below 5 eV, it stays there longest from 0.37 eV, and that stretch ends at 0.64 eV. It stays under 1 from the plasmon up to 0.64 eV, which is a clear window of 0.12 eV.", "At 633 nm, depending on the polarisation, the reflectance runs from 48 to 56%, a contrast of 8 points.", "Between 0.5 and 5 eV, a small sphere of it in water absorbs with its most prominent peak at 0.52 eV, where its cross-section for each volume is 8.0 μm² per μm³ and ε is −3.6 + 4.9i for the polarisation that absorbs most. By 5 eV that cross-section has risen further, to 78. The sphere's plasmon needs ε₁ near −3.5 and a small ε₂.", "From 2.32 eV to 3.03 eV, ε₁ is negative for one polarisation and positive for another, and that is the widest of several such stretches. But to count as hyperbolic it has to be larger in size than ε₂ in both, and no such range is 0.05 eV wide. Within that stretch it comes nearest at 2.58 eV, where ε is −9.3 + 26i perpendicular to the bc plane and 10 + 28i along c.", "The remaining notes are on the crystal's structure and ground state.", "Spin–orbit coupling takes the ground state's density of states at the Fermi level from 0.19 to 0.23 per eV per atom."]}, "run_times": {"this_property": ["r²SCAN+rVV10 single point with independent-particle optics (6 atoms, 324 k-points, 55 empty bands, k·p interpolation between the k-points): 38 min on 4 vCPUs (AMD EPYC)."]}}